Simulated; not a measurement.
{"formula": "Ba2Co4Si5", "space_group": "Cmcm", "property": "Bader charges", "method": {"name": "r²SCAN, with Bader's analysis of the density", "program": "our DFT code", "known_error": "In our tests on over 100 crystals, our DFT code's and VASP's mean charges of an element differed by 0.01 e in the median, and by about 0.3 e at most, in perchlorates, where our DFT code's match a calculation with all the electrons."}, "notes": ["A Bader charge is not an oxidation state: in a salt it's usually smaller, and in an alloy it also counts how the atoms share the space.", "Our own script averages the atoms' charges, and gives any maximum of the density on a bond between two like atoms of a non-metal or metalloid to those atoms.", "The remaining notes are on the crystal's structure and ground state.", "r²SCAN puts the magnetic metals Cr, Fe and Co too low in energy beside many of their compounds, so one that has been made can seem unstable, most of all where that element is among its competing phases.", "In an intermetallic compound, boride, carbide or silicide of a transition metal, the gap in r²SCAN can be too wide as well as too narrow."], "structure": {"cell": {"a": 10.621, "b": 6.307, "c": 10.925}, "sites": [["Ba", "8e", 0.2033, 0, 0], ["Co", "8f", 0, 0.3137, 0.1397], ["Co", "8g", 0.117, 0.6437, 0.25], ["Si", "4c", 0, 0.975, 0.25], ["Si", "8f", 0, 0.3492, 0.573], ["Si", "8g", 0.1878, 0.2944, 0.25]], "relaxed_in": "r²SCAN", "starting_structure": "a guess, made by putting other elements into a known structure and scaling its cell"}, "values": {"mean_charges_e": {"Ba": 1.14, "Co": -0.56, "Si": -0.01}, "mean_basin_volumes_Å3": {"Ba": 22.4, "Co": 14.0, "Si": 16.4}}, "ground_state": {"method": "r²SCAN", "program": "our DFT code", "energy_above_hull_meV_per_atom": 79, "magnetic_order": "none"}, "run_times": {"this_property": ["Our DFT code, r²SCAN single point with Bader charges (22 atoms, 108 k-points): 80 s on 4 vCPUs (Intel Xeon)."]}}